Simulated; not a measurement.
{"formula": "BaLuCuSe3", "space_group": "Cmcm", "property": "relaxed structure and formation energy", "method": {"name": "r²SCAN+rVV10", "program": "dft"}, "notes": ["A learned potential took the relaxation's first steps, and DFT finished it. No distortion of lower symmetry was looked for, except any that an order of spins or orbitals brings, so the crystal may be unstable against one.", "The hull is built from a list of measured and predicted phases of these elements, in the same method. Most of those were relaxed by a learned potential and then loosely by DFT, which in a few left the potential's cell as it was.", "In our tests the cohesive energies of 22 transition metals missed by 0.4 eV per atom on average, and a compound carries its elements' errors in proportion.", "A label such as Se1 counts that element's sites, in the structure's order.", "The formation energy is relative to bcc Ba, hcp Lu (ferromagnetic in r²SCAN+rVV10, unlike the real metal; the moments lower that metal by about 25 meV per Lu atom), fcc Cu and trigonal Se.", "Our list of phases has no other structure of this formula, so none was compared.", "r²SCAN+rVV10 puts Cu's and Ag's filled d levels too high, so such a compound's gap is typically 0.6 to 1.1 eV too narrow, and can close."], "values": {"formation_energy_eV_per_atom": -1.812, "energy_above_hull_meV_per_atom": 0, "cohesive_energy_eV_per_atom": 4.99, "band_gap_eV": 1.15, "gap_is_direct": false, "least_direct_gap_eV": 1.4, "density_g_per_cm3": 6.86, "volume_Å3_per_atom": 24.71, "magnetic_order": "none", "dimensions_of_bonding": 3, "is_polar": false, "nearest_neighbours_Å": {"Cu–Se": 2.44, "Lu–Se": 2.77, "Ba–Se": 3.23}, "neighbours": {"Ba": "8 Se (2 at 3.23, 4 at 3.32 and 2 at 3.57 Å)", "Lu": "6 Se (2 at 2.77 and 4 at 2.83 Å) [LuSe₆ octahedron, angles 87 to 93°]", "Cu": "4 Se (2 at 2.44 and 2 at 2.48 Å) [CuSe₄ tetrahedron]", "Se1": "2 Cu at 2.48 Å (112° apart), 2 Lu at 2.77 Å and 2 Ba at 3.23 Å", "Se2": "1 Cu at 2.44 Å, 2 Lu at 2.83 Å and 3 Ba (2 at 3.32 and 1 at 3.57 Å)"}, "shortest_distances_of_other_pairs_Å": {"Lu–Cu": 3.35, "Ba–Cu": 3.67}, "lowest_mixture_of_other_formulas": [{"formula": "BaLu2Se4", "space_group": "Pnma", "share_of_atoms": 0.583, "formation_energy_eV_per_atom": -2.249, "structure_is_from": "the Materials Project"}, {"formula": "BaCu2Se2", "space_group": "Pnma", "share_of_atoms": 0.417, "formation_energy_eV_per_atom": -1.062, "structure_is_from": "the Materials Project"}], "energy_above_that_mixture_meV_per_atom": -57}, "structure": {"cell": {"a": 4.102, "b": 13.871, "c": 10.422}, "sites": [["Ba", "4c", 0, 0.2531, 0.25], ["Lu", "4a", 0, 0, 0], ["Cu", "4c", 0, 0.5335, 0.25], ["Se", "4c", 0, 0.9331, 0.25], ["Se", "8f", 0, 0.3667, 0.5572]], "relaxed_in": "r²SCAN+rVV10", "before_relaxation": {"source": "a calculated one, made by putting other elements into a structure from the Materials Project or the Crystallography Open Database and relaxing it with the learned potential PET-OMat", "space_group": "Cmcm", "cell": {"a": 4.148, "b": 14.009, "c": 10.546}, "sites": [["Ba", "4c", 0, 0.2514, 0.25], ["Lu", "4a", 0, 0, 0], ["Cu", "4c", 0, 0.5319, 0.25], ["Se", "4c", 0, 0.9326, 0.25], ["Se", "8f", 0, 0.3681, 0.5578]]}}, "notes_on_the_results": {"notes": ["Through its 8 Se, Ba shares faces with 2 Ba, edges with 4 Ba, 6 Lu and 3 Cu, and corners with 4 Lu and 4 Cu. Through its 6 Se, Lu shares edges with 6 Ba, 2 Lu and 4 Cu, and corners with 4 Ba and 2 Lu (Lu–Se–Lu 141°). Through its 4 Se, Cu shares edges with 3 Ba and 4 Lu, and corners with 4 Ba and 2 Cu (Cu–Se–Cu 112°).", "The relaxed crystal is itself among the listed phases, one built by analogy with a form of BaYCuSe₃.", "No moments survive from a start with parallel spins.", "The band gap is indirect, from Γ to the zone-boundary point k = (0, 1, 0). The least direct gap lies at the zone-boundary point k = (0, 1, 0). Here k is in the reciprocal axes of the conventional cell."], "on_the_method": {"known_error": "On compounds with a large volume per atom in our tests, it missed measured formation enthalpies by 0.06 eV per atom and volumes by 1.7% on average. Its competing phases and elements may have used any of our builds. Put on one zero, their energies agreed within 0.13 meV per atom in nine of ten, but about one magnetic run in fifty ended in another state."}}, "run_times": {"relaxation_and_ground_state": ["r²SCAN+rVV10 single point, 2 runs (12 atoms): 44 s (48 k-points, spin-polarised) and 48 s (144 k-points) on 4 vCPUs (Intel Xeon).", "r²SCAN+rVV10 relaxation (12 atoms, 48 k-points, 4 steps): 16 s on 16 vCPUs (Intel Xeon).", "r²SCAN+rVV10 single point with band energies (12 atoms, 48 k-points, bands at 52 k-points): 14 s on 16 vCPUs (Intel Xeon).", "r²SCAN+rVV10 single point with band energies (12 atoms, 48 k-points, bands at 8 k-points): 21 s on 4 vCPUs (Intel Xeon).", "Together these used 16 vCPU-minutes."]}}